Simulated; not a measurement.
{"formula": "RbSc3F10", "space_group": "Pmma", "property": "surface energy and band edges", "of": {"face": "(0 0 1)", "termination": "half a plane of Sc, with Rb at 0.10 Å beneath it as cut"}, "method": {"name": "r²SCAN on a slab, with HSE06 for the band edges that are marked so", "program": "dft", "known_error": "In our tests on ten faces, ionisation energies were on average 0.4 eV off in HSE06 and 0.8 in r²SCAN, and up to 1.1 and 1.7 too low (MgO), and seven faces' affinities 0.3 and 0.4 eV off on average, and up to 0.9 and 1.2; the surface energy is untested."}, "notes": ["The cut leaves half of one plane on each side, and a face that ends in a whole plane can have very different values.", "The cut breaks 20.0 Rb–F (2.87 to 3.14 Å) and 10.0 Sc–F (2.01 to 2.04 Å) bonds per nm², for the two new faces together.", "The slab is bare and stoichiometric. A learned potential (PET-OMat) chose its cut and starting positions, from which r²SCAN relaxed it, with its middle held. A reconstruction may have been missed.", "The remaining notes are on the crystal's structure and ground state.", "The gap of a halide in r²SCAN is typically 25 to 35% too narrow, by our tests."], "caution": "Some of these results are doubtful; see the notes after them.", "structure": {"cell": {"a": 7.921, "b": 7.587, "c": 6.605}, "sites": [["Rb", "2e", 0.25, 0, 0.0145], ["Sc", "2b", 0, 0.5, 0], ["Sc", "4h", 0, 0.2299, 0.5], ["F", "2d", 0, 0.5, 0.5], ["F", "2f", 0.25, 0.5, 0.0745], ["F", "4i", 0.0215, 0, 0.677], ["F", "4k", 0.25, 0.2193, 0.4381], ["F", "8l", 0.0467, 0.3044, 0.8024]], "relaxed_in": "r²SCAN", "starting_structure": "a calculated one from the Materials Cloud three-dimensional crystals database, as copied in the data set Massive Atomic Diversity", "slab": {"atoms": 84, "thickness_A": 19.8, "surface_cell": {"a": 7.59, "b": 7.92, "gamma": 90.0}}}, "values": {"surface_energy_J_per_m2": 0.43, "ionisation_energy_eV": 8.84, "electron_affinity_eV": 2.45, "ionisation_energy_hse06_eV": 10.0, "electron_affinity_hse06_eV": 1.77, "gap_at_face_eV": 6.39, "tensile_surface_stress_averaged_over_directions_N_per_m": 0.2, "outer_atoms_move_out_from_slab_middle_A": {"Sc": -1.25}}, "ground_state": {"method": "r²SCAN", "program": "dft", "energy_above_hull_meV_per_atom": 2, "magnetic_order": "none"}, "notes_on_the_results": {"notes": ["Relaxing forms new Sc–F bonds of 2.07 Å in place of severed ones.", "It moves Sc atoms by up to 2.3 Å, so the values are of a face that has rearranged, and may no longer end as it was cut.", "The surface energy isn't converged with thickness: a thinner slab gives 0.53 J/m².", "The gap is wider than any in our tests, so the band edges may be off by more than in those.", "The surface stress isn't converged with thickness: a thinner slab gives -0.2 N/m."]}, "run_times": {"this_property": ["The learned potential PET-OMat, first guess at the structure, which DFT may not use (28 atoms): 15 s on 4 vCPUs (AMD EPYC).", "The learned potential PET-OMat, screening and relaxations of candidate slabs, 3 runs (at most 128 atoms): from 2.9 min (1 face) to 12 min (12 faces) on 16 vCPUs (AMD EPYC), summing to 18 min.", "r²SCAN relaxation in a fixed cell, 6 runs (cell with vacuum): from 25 s (56 atoms, 9 k-points, 8 steps) to 4.0 min (140 atoms, 6 k-points, 10 steps) on 16 vCPUs, summing to 10 min.", "r²SCAN single point, 7 runs (cell with vacuum): from 16 s (56 atoms, 12 k-points) to 2.3 min (140 atoms, 6 k-points) on 16 vCPUs (Intel Xeon), summing to 7.6 min.", "r²SCAN single point, 4 runs: from 32 s (28 atoms, 30 k-points) to 51 s (28 atoms, 48 k-points) on 4 vCPUs (Intel Xeon), summing to 2.6 min.", "r²SCAN single point with band energies, 2 runs (cell with vacuum): 43 s (84 atoms, 9 k-points, bands at 16 k-points) and 4.3 min (140 atoms, 6 k-points, bands at 14 k-points) on 16 vCPUs.", "r²SCAN single point with band energies, 2 runs (28 atoms, bands at 1 k-point): 17 s (16 k-points) and 28 s (3×3×3 k-mesh) on 4 vCPUs (Intel Xeon).", "HSE06 single point with band energies (28 atoms, 3×3×3 k-mesh, bands at 2 k-points): 30 s on 16 vCPUs (Intel Xeon).", "HSE06 single point (56 atoms, 4 k-points, cell with vacuum): 1.8 min on 16 vCPUs (Intel Xeon).", "Together these used 12 vCPU-hours.", "These runs were for 4 cuts of its faces together."]}}